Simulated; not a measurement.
{"series": "Ions by the loss of OH from MO2(OH)2, in the gas", "what_changes": "the central atom, M", "about": "These values are gathered from the members' own records, and the series may have further members that aren't given here. A pair of members is compared in the methods that have both. The methods disagree on it if two put it in opposite orders, each by more than any stated margin, and it's otherwise too close to tell if one is within that margin. Signs are counted likewise. A percentage is null where the mean size is within the margin. Agreement between methods doesn't show that they're right.", "quantities": [{"quantity": "the threshold at 0 K of dissociative attachment, with the electron on what is lost, in eV", "methods_and_checks": ["A threshold is the least energy that an electron has to bring for the parts at rest, with no barrier or resonance calculated, and a negative one means that the step gives out energy. Single points in PySCF, in a triple-zeta basis with diffuse functions (quadruple zeta for CCSD(T)), on ωB97X-D3(BJ) structures, with a shared spin–orbit shift and, unless the value is vertical, zero-point energy. A member may never have been made. Each ion has the lowest form that any start reached. Other isomers weren't searched for, and may lie lower. Thresholds of attachment aren't checked against measurements."], "members": [{"member": "e⁻ + CrO2(OH)2 → CrO2(OH) + OH⁻", "note": "ωB97M-V is 0.56 eV from CCSD(T) for this value, so the main value is unsure. CCSD(T) is unsure, since its triples move it by 0.84 eV for this value. Its own record has more doubts.", "ωB97M-V": 1.48, "PBE0-D3(BJ)": 1.71, "r²SCAN-D4": 2.18, "B2GP-PLYP-D3(BJ)": 4.48, "CCSD(T)": 2.05}, {"member": "e⁻ + MoO2(OH)2 → MoO2(OH) + OH⁻", "ωB97M-V": 2.82, "PBE0-D3(BJ)": 2.96, "r²SCAN-D4": 3.07, "B2GP-PLYP-D3(BJ)": 2.95, "CCSD(T)": 2.83}, {"member": "e⁻ + WO2(OH)2 → WO2(OH) + OH⁻", "ωB97M-V": 3.37, "PBE0-D3(BJ)": 3.47, "r²SCAN-D4": 3.53, "B2GP-PLYP-D3(BJ)": 3.44, "CCSD(T)": 3.31}, {"member": "e⁻ + RuO2(OH)2 → RuO2(OH) + OH⁻", "ωB97M-V": 1.0, "PBE0-D3(BJ)": 1.2, "r²SCAN-D4": 1.4, "B2GP-PLYP-D3(BJ)": 1.2, "CCSD(T)": 1.06}, {"member": "e⁻ + IrO2(OH)2 → IrO2(OH) + OH⁻", "ωB97M-V": -0.1, "PBE0-D3(BJ)": 0.14, "r²SCAN-D4": 0.32, "B2GP-PLYP-D3(BJ)": -0.38, "CCSD(T)": -0.32}, {"member": "e⁻ + SeO2(OH)2 → SeO2(OH) + OH⁻", "ωB97M-V": 1.09, "PBE0-D3(BJ)": 1.1, "r²SCAN-D4": 0.95, "B2GP-PLYP-D3(BJ)": 1.04, "CCSD(T)": 1.16}, {"member": "e⁻ + TeO2(OH)2 → TeO2(OH) + OH⁻", "ωB97M-V": 0.96, "PBE0-D3(BJ)": 1.01, "r²SCAN-D4": 1.0, "B2GP-PLYP-D3(BJ)": 1.06, "CCSD(T)": 1.23}], "agreement": {"margin": 0.05, "all methods": {"on_each_member's_sign": {"agree": 6, "disagree": 1}, "on_each_pair's_order": {"agree": 16, "disagree": 5}}, "PBE0-D3(BJ) against ωB97M-V": {"on_each_member's_sign": {"agree": 6, "disagree": 1}, "on_each_pair's_order": {"agree": 19, "disagree": 1, "too_close_to_tell": 1}, "mean_difference": 0.139, "mean_absolute_difference_as_percent_of_the_mean_size": 9.0, "mean_absolute_difference_in_changes_between_members_as_percent_of_their_mean_size": 7.9}, "r²SCAN-D4 against ωB97M-V": {"on_each_member's_sign": {"agree": 6, "disagree": 1}, "on_each_pair's_order": {"agree": 18, "disagree": 1, "too_close_to_tell": 2}, "mean_difference": 0.261, "mean_absolute_difference_as_percent_of_the_mean_size": 19.5, "mean_absolute_difference_in_changes_between_members_as_percent_of_their_mean_size": 24.1}, "B2GP-PLYP-D3(BJ) against ωB97M-V": {"on_each_member's_sign": {"agree": 7, "disagree": 0}, "on_each_pair's_order": {"agree": 16, "disagree": 3, "too_close_to_tell": 2}, "mean_difference": 0.453, "mean_absolute_difference_as_percent_of_the_mean_size": 35.4, "mean_absolute_difference_in_changes_between_members_as_percent_of_their_mean_size": 71.2}, "CCSD(T) against ωB97M-V": {"on_each_member's_sign": {"agree": 7, "disagree": 0}, "on_each_pair's_order": {"agree": 19, "disagree": 1, "too_close_to_tell": 1}, "mean_difference": 0.1, "mean_absolute_difference_as_percent_of_the_mean_size": 11.6, "mean_absolute_difference_in_changes_between_members_as_percent_of_their_mean_size": 21.1}}}, {"quantity": "the threshold at 0 K of dissociative ionisation, in eV", "methods_and_checks": ["A threshold is the least energy that an electron has to bring for the parts at rest, with no barrier or resonance calculated, and a negative one means that the step gives out energy. Single points in PySCF, in a triple-zeta basis with diffuse functions (quadruple zeta for CCSD(T)), on ωB97X-D3(BJ) structures, with a shared spin–orbit shift and, unless the value is vertical, zero-point energy. A member may never have been made. Each ion has the lowest form that any start reached. Other isomers weren't searched for, and may lie lower. The check that follows covers only the members that are marked as within it. On 16 measured thresholds of dissociative ionisation (of halomethanes, three hydrides and three carbonyls), ωB97M-V is off by a mean of 0.25 eV (2.1%), which passes the limit of 3% that was set beforehand, as do its trends."], "members": [{"member": "e⁻ + CrO2(OH)2 → CrO2(OH)⁺ + OH + 2 e⁻", "ωB97M-V": 13.63, "PBE0-D3(BJ)": 13.65, "r²SCAN-D4": 13.78, "B2GP-PLYP-D3(BJ)": 13.37, "CCSD(T)": 13.66}, {"member": "e⁻ + MoO2(OH)2 → MoO2(OH)⁺ + OH + 2 e⁻", "ωB97M-V": 13.58, "PBE0-D3(BJ)": 13.52, "r²SCAN-D4": 13.55, "B2GP-PLYP-D3(BJ)": 13.4, "CCSD(T)": 13.53}, {"member": "e⁻ + WO2(OH)2 → WO2(OH)⁺ + OH + 2 e⁻", "ωB97M-V": 14.29, "PBE0-D3(BJ)": 14.16, "r²SCAN-D4": 14.19, "B2GP-PLYP-D3(BJ)": 14.09, "CCSD(T)": 14.15}, {"member": "e⁻ + RuO2(OH)2 → RuO2(OH)⁺ + OH + 2 e⁻", "ωB97M-V": 12.84, "PBE0-D3(BJ)": 12.85, "r²SCAN-D4": 12.87, "B2GP-PLYP-D3(BJ)": 12.56, "CCSD(T)": 12.69}, {"member": "e⁻ + IrO2(OH)2 → IrO2(OH)⁺ + OH + 2 e⁻", "note": "In the reference determinant of B2GP-PLYP-D3(BJ), IrO2(OH)⁺ is a mixture of spins (⟨S²⟩ is 0.99, against 0.75 for a pure doublet), which makes B2GP-PLYP-D3(BJ) less sure.", "ωB97M-V": 11.96, "PBE0-D3(BJ)": 11.94, "r²SCAN-D4": 11.94, "B2GP-PLYP-D3(BJ)": 12.31, "CCSD(T)": 11.81}, {"member": "e⁻ + SeO2(OH)2 → SeO2(OH)⁺ + OH + 2 e⁻", "ωB97M-V": 13.22, "PBE0-D3(BJ)": 13.12, "r²SCAN-D4": 12.94, "B2GP-PLYP-D3(BJ)": 12.99, "CCSD(T)": 13.15}, {"member": "e⁻ + TeO2(OH)2 → TeO2(OH)⁺ (rearranged) + OH + 2 e⁻", "note": "TeO2(OH)⁺ has 1 new O–O contact at a bonding distance (1.50 Å). So this value isn't comparable with an intact ion's.", "ωB97M-V": 11.96, "PBE0-D3(BJ)": 11.95, "r²SCAN-D4": 11.98, "B2GP-PLYP-D3(BJ)": 12.12, "CCSD(T)": 12.29}], "agreement": {"margin": 0.05, "all methods": {"on_each_member's_sign": {"agree": 7, "disagree": 0}, "on_each_pair's_order": {"agree": 19, "disagree": 1, "too_close_to_tell": 1}}, "PBE0-D3(BJ) against ωB97M-V": {"on_each_member's_sign": {"agree": 7, "disagree": 0}, "on_each_pair's_order": {"agree": 19, "disagree": 0, "too_close_to_tell": 2}, "mean_difference": -0.0414, "mean_absolute_difference_as_percent_of_the_mean_size": 0.4, "mean_absolute_difference_in_changes_between_members_as_percent_of_their_mean_size": 6.5}, "r²SCAN-D4 against ωB97M-V": {"on_each_member's_sign": {"agree": 7, "disagree": 0}, "on_each_pair's_order": {"agree": 19, "disagree": 0, "too_close_to_tell": 2}, "mean_difference": -0.0329, "mean_absolute_difference_as_percent_of_the_mean_size": 0.7, "mean_absolute_difference_in_changes_between_members_as_percent_of_their_mean_size": 14.5}, "B2GP-PLYP-D3(BJ) against ωB97M-V": {"on_each_member's_sign": {"agree": 7, "disagree": 0}, "on_each_pair's_order": {"agree": 19, "disagree": 0, "too_close_to_tell": 2}, "mean_difference": -0.0914, "mean_absolute_difference_as_percent_of_the_mean_size": 1.8, "mean_absolute_difference_in_changes_between_members_as_percent_of_their_mean_size": 25.1}, "CCSD(T) against ωB97M-V": {"on_each_member's_sign": {"agree": 7, "disagree": 0}, "on_each_pair's_order": {"agree": 19, "disagree": 0, "too_close_to_tell": 2}, "mean_difference": -0.0286, "mean_absolute_difference_as_percent_of_the_mean_size": 1.0, "mean_absolute_difference_in_changes_between_members_as_percent_of_their_mean_size": 17.1}}}, {"quantity": "the threshold at 0 K of dissociative attachment, with the electron on what remains, in eV", "methods_and_checks": ["A threshold is the least energy that an electron has to bring for the parts at rest, with no barrier or resonance calculated, and a negative one means that the step gives out energy. Single points in PySCF, in a triple-zeta basis with diffuse functions (quadruple zeta for CCSD(T)), on ωB97X-D3(BJ) structures, with a shared spin–orbit shift and, unless the value is vertical, zero-point energy. A member may never have been made. Each ion has the lowest form that any start reached. Other isomers weren't searched for, and may lie lower. Thresholds of attachment aren't checked against measurements."], "members": [{"member": "e⁻ + CrO2(OH)2 → CrO2(OH)⁻ + OH", "note": "ωB97M-V is 0.90 eV from CCSD(T) for this value, so the main value is unsure. CCSD(T) is unsure, since its triples move it by 1.43 eV for this value. Its own record has more doubts.", "ωB97M-V": 0.4, "PBE0-D3(BJ)": 0.6, "r²SCAN-D4": 1.5, "B2GP-PLYP-D3(BJ)": 2.34, "CCSD(T)": 1.3}, {"member": "e⁻ + MoO2(OH)2 → MoO2(OH)⁻ + OH", "ωB97M-V": 2.55, "PBE0-D3(BJ)": 2.78, "r²SCAN-D4": 3.02, "B2GP-PLYP-D3(BJ)": 2.89, "CCSD(T)": 2.65}, {"member": "e⁻ + WO2(OH)2 → WO2(OH)⁻ + OH", "ωB97M-V": 2.87, "PBE0-D3(BJ)": 3.01, "r²SCAN-D4": 3.2, "B2GP-PLYP-D3(BJ)": 3.07, "CCSD(T)": 2.87}, {"member": "e⁻ + RuO2(OH)2 → RuO2(OH)⁻ + OH", "ωB97M-V": -0.22, "PBE0-D3(BJ)": 0.06, "r²SCAN-D4": 0.49, "B2GP-PLYP-D3(BJ)": 0.28, "CCSD(T)": 0.0}, {"member": "e⁻ + IrO2(OH)2 → IrO2(OH)⁻ + OH", "ωB97M-V": -0.76, "PBE0-D3(BJ)": -0.53, "r²SCAN-D4": -0.18, "B2GP-PLYP-D3(BJ)": -0.61, "CCSD(T)": -0.63}, {"member": "e⁻ + SeO2(OH)2 → SeO2(OH)⁻ + OH", "ωB97M-V": -1.14, "PBE0-D3(BJ)": -1.05, "r²SCAN-D4": -1.07, "B2GP-PLYP-D3(BJ)": -1.16, "CCSD(T)": -1.02}, {"member": "e⁻ + TeO2(OH)2 → TeO2(OH)⁻ + OH", "ωB97M-V": -1.3, "PBE0-D3(BJ)": -1.25, "r²SCAN-D4": -1.22, "B2GP-PLYP-D3(BJ)": -1.3, "CCSD(T)": -1.13}], "agreement": {"margin": 0.05, "all methods": {"on_each_member's_sign": {"agree": 6, "disagree": 1}, "on_each_pair's_order": {"agree": 21, "disagree": 0}}, "PBE0-D3(BJ) against ωB97M-V": {"on_each_member's_sign": {"agree": 6, "disagree": 1}, "on_each_pair's_order": {"agree": 21, "disagree": 0}, "mean_difference": 0.174, "mean_absolute_difference_as_percent_of_the_mean_size": 13.2, "mean_absolute_difference_in_changes_between_members_as_percent_of_their_mean_size": 5.0}, "r²SCAN-D4 against ωB97M-V": {"on_each_member's_sign": {"agree": 6, "disagree": 1}, "on_each_pair's_order": {"agree": 21, "disagree": 0}, "mean_difference": 0.477, "mean_absolute_difference_as_percent_of_the_mean_size": 36.1, "mean_absolute_difference_in_changes_between_members_as_percent_of_their_mean_size": 21.9}, "B2GP-PLYP-D3(BJ) against ωB97M-V": {"on_each_member's_sign": {"agree": 6, "disagree": 1}, "on_each_pair's_order": {"agree": 21, "disagree": 0}, "mean_difference": 0.444, "mean_absolute_difference_as_percent_of_the_mean_size": 34.1, "mean_absolute_difference_in_changes_between_members_as_percent_of_their_mean_size": 33.6}, "CCSD(T) against ωB97M-V": {"on_each_member's_sign": {"agree": 6, "disagree": 0, "too_close_to_tell": 1}, "on_each_pair's_order": {"agree": 21, "disagree": 0}, "mean_difference": 0.234, "mean_absolute_difference_as_percent_of_the_mean_size": 17.7, "mean_absolute_difference_in_changes_between_members_as_percent_of_their_mean_size": 14.2}}}]}